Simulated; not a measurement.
{"property": "capture of carriers at a defect's level", "host": "zinc-blende GaP", "formula": "GaP", "space_group": "F-43m", "defect": "Pt on a site of Ga", "symbol": "Pt_Ga", "level": "(+1/0)", "series": ["Capture at the levels of Pt_Ga in zinc-blende GaP", "Capture at the (+1/0) level of Pt_Ga in zinc-blende GaP, alone and with a neighbouring defect", "Capture at the (+1/0) level of defects on a site of Ga in zinc-blende GaP", "Capture at the (+1/0) level of Pt on a cation's site, in several hosts"], "method": "Every value is calculated by DFT, and not measured, in our plane-wave PAW DFT code. Each is under its method's name: the screened hybrid HSE06; DD-r²SCAN, which is r²SCAN with a share of 1/ε∞ = 0.107 of unscreened exact exchange; the middle-range hybrid HISS; or plain r²SCAN, whose gap is too narrow. The cell has 216 sites, on r²SCAN's lattice, with one mean-value k-point and smooth cutoffs centred on 330 eV (HSE06 and HISS) and 570 eV (DD-r²SCAN and r²SCAN). Each charge's start came from a search of many sites, shapes and spins in r²SCAN and HSE06. HSE06 relaxed those starts. To find two states that a downhill path joins, one charge's structure is then given the other charge and relaxed. Each method relaxed both states at those spins, and followed each along the line through the minima, with closed shells kept unpolarised. Lower electronic states were searched for at both minima's structures, and not at the other points. The points take a looser SCF tolerance than the default, which moved a test's energy by under 0.2 meV. Where the carrier leaves its orbital on the defect, the difference of the two curves is extended as a straight line. Levels have Kumagai and Oba's correction (Phys. Rev. B 89, 195205), and count from that method's own band edges. The ions beyond the cell are added, as a second vibration that a point charge displaces, to the relaxation energies, Huang–Rhys factors, light, barriers and cross-sections. Cross-sections follow Alkauskas, Yan and Van de Walle (Phys. Rev. B 90, 075202), on each method's anharmonic curves. All take HSE06's electron–phonon coupling with the bands within 26 meV of the edge, uncorrected for the cell's charge, and a point charge's Sommerfeld factor at HSE06's harmonic mean mass. That analysis is by our own code. There is no spin–orbit coupling, dispersion term, vibrational entropy or narrowing of the gap by vibrations.", "lab_check": {"result": "This kind missed most of the marks that were set before it was compared with measurements. Only its levels passed. The figures are HSE06's, mostly for Si, Ge and GaN, and no gate oxide or silicon nitride was checked.", "levels": "Passed in HSE06 and DD-r²SCAN, and missed in the other two. 55 of 57 were found, and missed by 0.13 eV on average (10% of the gap), and by up to 0.67. DD-r²SCAN's missed by 0.13, HISS's by 0.18 and r²SCAN's by 0.28. Differences within a host missed by 0.14 eV, which is 90% of their mean size, though those over 0.2 eV had the right sign in 93% of pairs. The only three in oxides (Ga₂O₃ and ZnO) were all about 0.4 eV too shallow (34 to 71% of their depth). HSE06's gaps of GaN and AlN are 8% too narrow, and the other hybrids' 5 to 16% too wide. Oxides' gaps may be further off.", "relaxation_energies": "Missed. 20 were too large by 0.17 eV on average (53% of the measured mean), as an offset and not a factor, and the other hybrids' were larger still. In GaN about 0.07 eV of that comes from how the measured ones are defined. Changes within a host were good to 28%, and those over 0.1 eV had the right sign in 96% of pairs. Ten phonon energies were 37% too low, largely as they leave out the ions beyond the cell.", "light": "Missed. All 16 energies were too low, by 0.45 eV on average (17%; DD-r²SCAN's missed by 12% and HISS's by 11%) and by up to 1.3 in ZnO, though changes over 0.2 eV within a host all had the right sign. Ten widths in GaN were within 11% on average, but their order was unreliable.", "cross_sections": "Missed badly. 30 of 44 got a value. The 16 that release under three times their relaxation energy were off by a median factor of 10, and by up to 10⁵. The other 14 were off by a median factor of about 6,000, and by up to 10¹⁰ or more, nearly all too low, as were all 7 at attractive centres.", "barriers": "Missed. The cross-sections' own had a value for only 11, which missed by 0.02 eV on average, or as much as their size. Of the 16 classical barriers on the curves, 8 were under 0.1 eV, and the rest were 0.12 to 2.3 eV. So a high barrier or a small cross-section here doesn't show that the real capture is slow."}, "known_error": "A random sample, of 69 levels of 25 defects, was repeated in HSE06 in a cell about twice as large, at one k-point. In gaps over 2 eV the levels moved by 0.3% of the gap on average, the relaxation energies by 1.5% of their mean and the barriers by 5% of theirs. In narrower gaps those were 1.3%, 7% and 27%, the last mostly in a few cases. Cross-sections typically moved under twofold, but at worst by over 10⁵ (in Ge). By the later, fuller set of those repeats, about one in nine distances between the minima, and one in seven Huang–Rhys factors, moved by 10% or more. Searching 26 crossings in all coordinates changed their barriers by about 20% of their mean, and lowered 5 by over 0.1 eV. In a small cell, VASP's HSE06 repeated 172 sums of the two relaxation energies to 0.3% of their mean in the wider gaps, and to 0.5% in the narrower. In one more it ended in another electronic state, and was 55% higher. A barrier that rests on an extended curve is rough. Searching 47 defects again, with three times the random moves, found a state that was over 0.1 eV lower at 5 of their 154 stable charges (3%), all in oxides.", "definitions": "Q is the mass-weighted distance along the straight line from the higher charge's minimum (x = 0) to the lower's (x = 1). A charge's relaxation energy is its energy at the other's structure above its own minimum. Its phonon energy is from the cell's curvature along Q about that minimum, and its Huang–Rhys factor counts the phonons in its relaxation. A barrier on the curves is the least classical energy at which the two states meet, with the carrier at its band's edge. Tunnelling or a crossing off the line can make a real activation energy far lower, and a repulsive centre's field adds to it. Marcus's is (released − λ)²/4λ, for the mean relaxation energy λ, where the two are within twofold. A capture is inverted if it releases more than the final charge's relaxation energy. Light's energies are vertical ones, between the level and that band's edge. They're given where they lie in the gap and both charges keep the carrier on the defect, and don't show that it glows. A width is at half height, for a Gaussian. It takes one vibration along the line for all those in the cell, and so is narrower than they would give wherever soft and stiff ones both take part. A cross-section is for direct capture by many phonons alone, into one final structure, and is the coefficient over √(3kT/m), with the density-of-states mass. It leaves out capture through excited or hydrogen-like states, other vibrations, Auger capture and light, so a real one can be far larger. The carrier is taken to be in its band, though many oxides trap holes by themselves. A host's atom between the sites, with an empty site beside it, has sometimes just swung aside by about 1 Å, with its bonds whole. A small v is a vacancy.", "notes_with_values_in_HSE06_unless_they_name_another_method": ["Some of these results are doubtful; see the notes after them."], "band_gap_eV": {"HSE06": 2.26, "DD-r²SCAN": 2.35, "HISS": 2.54, "r²SCAN": 1.85}, "level_above_valence_band_eV": {"HSE06": 0.3, "DD-r²SCAN": 0.33, "HISS": 0.32, "r²SCAN": 0.2}, "distance_between_the_minima_u½Å": {"HSE06": 1.72, "DD-r²SCAN": 1.52, "HISS": 1.68, "r²SCAN": 1.41}, "longest_move_of_an_atom_Å": {"HSE06": 0.09, "DD-r²SCAN": 0.08, "HISS": 0.09, "r²SCAN": 0.07}, "part_of_each_relaxation_energy_from_ions_beyond_the_cell_eV": 0.02, "states": [{"charge": 1, "net_spin_μB": 2, "structure_in_HSE06": "One Pt lies on a 4-fold site of Ga, with 4 P at 2.31 to 2.34 Å.", "relaxation_energy_eV": {"HSE06": 0.13, "DD-r²SCAN": 0.11, "HISS": 0.15, "r²SCAN": 0.09}, "phonon_energy_meV": {"HSE06": 17, "DD-r²SCAN": 18, "HISS": 19, "r²SCAN": 17}, "Huang_Rhys_factor": {"HSE06": 6.4, "DD-r²SCAN": 5.4, "HISS": 6.9, "r²SCAN": 4.4}}, {"charge": 0, "net_spin_μB": 3, "structure_in_HSE06": "One Pt lies on a 4-fold site of Ga, with 4 P at 2.34 Å.", "relaxation_energy_eV": {"HSE06": 0.14, "DD-r²SCAN": 0.13, "HISS": 0.16, "r²SCAN": 0.1}, "phonon_energy_meV": {"HSE06": 19, "DD-r²SCAN": 19, "HISS": 21, "r²SCAN": 18}, "Huang_Rhys_factor": {"HSE06": 7.0, "DD-r²SCAN": 5.8, "HISS": 7.3, "r²SCAN": 4.8}}], "electron_capture": {"reaction": "Pt_Ga(+1) + e⁻ → Pt_Ga(0)", "centre": "attractive", "energy_released_eV": {"HSE06": 1.96, "DD-r²SCAN": 2.02, "HISS": 2.23, "r²SCAN": 1.65}, "barrier_on_the_curves_eV": {"HSE06": "over 2.5", "DD-r²SCAN": "over 2.5", "HISS": "over 2.5", "r²SCAN": "over 2.5"}, "Marcus's_barrier_eV": {"HSE06": "over 2.5", "DD-r²SCAN": "over 2.5", "HISS": "over 2.5", "r²SCAN": "over 2.5"}, "emitted_light_eV": {"HSE06": 1.82, "DD-r²SCAN": 1.89, "HISS": 2.06, "r²SCAN": 1.54}, "its_width_at_0_K_eV": {"HSE06": 0.14, "DD-r²SCAN": 0.14, "HISS": 0.15, "r²SCAN": 0.12}, "absorbed_light_that_frees_the_carrier_eV": {"HSE06": 2.09, "DD-r²SCAN": 2.13, "HISS": 2.37, "r²SCAN": 1.74}, "doubts_on_the_cross_section": "In HSE06 the capture releases over three times its relaxation energy, where one vibration gives far too little, and other routes usually take over. The coupling is that of one of several orbitals of nearly the same energy, so the carrier's own may differ. An attractive centre often captures much faster through its hydrogen-like states.", "direct_multiphonon_cross_section_at_300_K_cm²": {"HSE06": "under 1e-24", "DD-r²SCAN": "under 1e-24", "HISS": "under 1e-24", "r²SCAN": "under 1e-24"}, "in_HSE06": {"coupling_eV_per_u½Å": 0.0056, "coupling_taken_at": "Pt_Ga(0)", "Sommerfeld_factor_at_300_K": 7.9}}, "hole_capture": {"reaction": "Pt_Ga(0) + h⁺ → Pt_Ga(+1)", "centre": "neutral", "energy_released_eV": {"HSE06": 0.3, "DD-r²SCAN": 0.33, "HISS": 0.32, "r²SCAN": 0.2}, "barrier_rests_on_an_extended_curve_in": "HSE06, DD-r²SCAN, HISS and r²SCAN", "barrier_on_the_curves_eV": {"HSE06": 0.07, "HISS": 0.06, "r²SCAN": 0.04}, "Marcus's_barrier_eV": {"HSE06": 0.05, "DD-r²SCAN": 0.1, "HISS": 0.04, "r²SCAN": 0.03}, "emitted_light_eV": {"HSE06": 0.17, "DD-r²SCAN": 0.22, "HISS": 0.17, "r²SCAN": 0.11}, "its_width_at_0_K_eV": {"HSE06": 0.12, "DD-r²SCAN": 0.12}, "absorbed_light_that_frees_the_carrier_eV": {"HSE06": 0.44, "DD-r²SCAN": 0.46, "HISS": 0.48, "r²SCAN": 0.3}, "direct_multiphonon_cross_section_at_300_K_cm²": {"HSE06": 6.6e-15, "DD-r²SCAN": 1.4e-15, "HISS": 7.7e-15, "r²SCAN": 1.2e-14}, "its_range_among_the_hybrids_in_decades": 0.7, "in_HSE06": {"coupling_eV_per_u½Å": 0.025, "coupling_taken_at": "Pt_Ga(+1)", "Sommerfeld_factor_at_300_K": 1.0, "coefficient_at_300_K_cm³_per_s": 9.5e-08, "cross_section_cm²": {"150 K": 3.8e-15, "450 K": 8.9e-15}, "its_activation_energy_near_300_K_eV": 0.02}}, "agreement_between_methods": {"the_level_lies": {"in the gap's lower half": "HSE06, DD-r²SCAN, HISS and r²SCAN"}, "the_lower_barrier_on_the_curves_is": {"the hole's": "HSE06, DD-r²SCAN, HISS and r²SCAN"}, "the_electron's_capture_is": {"inverted": "HSE06, DD-r²SCAN, HISS and r²SCAN"}, "the_hole's_capture_is": {"inverted": "HSE06, DD-r²SCAN, HISS and r²SCAN"}, "range_of_λ_among_the_hybrids_as_percent_of_its_mean": 27}, "atoms_in_HSE06": {"orbital_that_takes_the_carrier": "By Löwdin's projections at x = 0.5 and one k-point, which can make like atoms differ, it has 23% on P1 (mostly p), 21% on Pt1 (mostly d), 8% on P2 (mostly p) and 7% on P3 (mostly p), and 10% on the half of the atoms that is furthest from the defect.", "bonds_and_near_distances_that_change_most_Å_from_+1_to_0": ["Ga1–P2 2.413 → 2.363", "Ga2–P3 2.411 → 2.363", "Ga3–P1 2.407 → 2.362", "Ga4–P1 2.406 → 2.362", "P1–Pt1 2.309 → 2.339", "Ga5–P4 2.384 → 2.364"], "columns": "atom | place at x = 0, in Å from the defect's middle | move to x = 1, in Å | moments at x = 0 and 1, in μB | Bader charges likewise", "nearest_atoms": ["Pt1 | 0.00 0.00 0.00 | -0.02 -0.02 0.02 | 0.60 0.98 | -0.30 -0.28", "P1 | -1.30 -1.35 1.35 | -0.08 -0.01 0.01 | 0.10 0.26 | -0.53 -0.66", "P2 | 1.27 1.33 1.42 | 0.05 0.01 -0.05 | 0.19 0.26 | -0.61 -0.66", "P3 | 1.27 -1.41 -1.33 | 0.05 0.05 -0.01 | 0.19 0.26 | -0.62 -0.66", "P4 | -1.37 1.34 -1.34 | -0.01 -0.01 0.01 | 0.24 0.26 | -0.65 -0.66", "Ga1 | 2.67 2.70 0.00 | 0.03 0.01 0.01 | 0.01 0.03 | 0.95 0.96", "Ga2 | 2.67 0.00 -2.70 | 0.03 -0.01 -0.01 | 0.01 0.03 | 0.95 0.96", "Ga3 | -2.72 -2.72 -0.02 | -0.03 -0.01 0.03 | 0.01 0.03 | 0.95 0.96", "Ga4 | -2.72 0.02 2.73 | -0.03 -0.03 0.01 | 0.02 0.03 | 0.95 0.96", "Ga5 | -0.02 2.73 -2.73 | -0.01 -0.03 0.03 | 0.02 0.03 | 0.96 0.96"]}, "curves_in_HSE06": {"columns": "x | Q in u½Å | the cell's energy in eV above its own minimum, of Pt_Ga(+1) | of Pt_Ga(0). Brackets mark a point that the curve leaves out, as one charge's electrons are changing their state there or before it, and a dash one that wasn't obtained.", "points": ["-5.06 | -8.73 | 2.585 | 3.908", "-3.68 | -6.35 | 1.393 | 2.433", "-2.40 | -4.14 | 0.598 | 1.326", "-1.17 | -2.01 | 0.141 | 0.552", "0.00 | 0.00 | 0.000 | 0.120", "0.25 | 0.43 | 0.006 | 0.068", "0.50 | 0.86 | 0.026 | 0.030", "0.75 | 1.29 | 0.057 | 0.008", "1.00 | 1.72 | 0.101 | 0.000", "2.07 | 3.58 | (0.273) | 0.142", "3.20 | 5.51 | – | 0.604", "4.34 | 7.48 | – | 1.400", "5.54 | 9.56 | – | 2.586"]}, "host_crystal": {"primitive_cell_Å": ["2.7260 -2.7260 0.0000", "-2.7260 0.0000 -2.7260", "2.7260 2.7260 0.0000"], "supercell_matrix": [[-3, -6, -3], [-3, 0, 3], [-3, 0, -3]], "nearest_image_Å": 16.4, "means_over_directions_in_r²SCAN": {"optical_permittivity": 9.38, "static_permittivity": 11.4, "mean_longitudinal_optical_phonon_meV": 49}, "masses_of_one_band_and_valley_in_HSE06": {"electron": {"density_of_states": 0.38, "harmonic_mean": 0.3}, "hole": {"density_of_states": 0.66, "harmonic_mean": 0.23}}}, "notes_on_the_results": {"notes_with_values_in_HSE06_unless_they_name_another_method": ["In the search for starts Pt_Ga(+1) had another spin within 0.1 eV, so its spin is undecided.", "In the search for starts Pt_Ga(0) had another spin within 0.1 eV, so its spin is undecided.", "In this host bonds that should be equal can come out slightly unequal. "]}, "run_times": ["HSE06 relaxation and search for lower electronic states in our DFT code, 3 runs (216 atoms): 40 to 64 s each on one H100.", "HSE06 in our DFT code: both charges' relaxations, the points of both curves, and the searches for lower electronic states (216 atoms): 424 s on one H100.", "HSE06 relaxation of the perfect supercell, and band edges in the primitive cell, in our DFT code (216 atoms): 15 s on one H200.", "HSE06 electron–phonon couplings with the band edges in our DFT code (216 atoms): 382 s on one H100.", "DD-r²SCAN in our DFT code: both charges' relaxations, the points of both curves, and the searches for lower electronic states (216 atoms): 973 s on one H100.", "DD-r²SCAN relaxation of the perfect supercell, and band edges in the primitive cell, in our DFT code (216 atoms): 18 s on one H100.", "HISS in our DFT code: both charges' relaxations, the points of both curves, and the searches for lower electronic states (216 atoms): 496 s on one H100.", "HISS relaxation of the perfect supercell, and band edges in the primitive cell, in our DFT code (216 atoms): 50 s on one H200.", "r²SCAN in our DFT code: both charges' relaxations, the points of both curves, and the searches for lower electronic states (216 atoms): 4,630 s on 32 vCPUs (AMD EPYC 9755).", "r²SCAN relaxation of the perfect supercell, and band edges in the primitive cell, in our DFT code (216 atoms): 66 s on 32 vCPUs (AMD EPYC 9755)."]}